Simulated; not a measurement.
{"subject": "Diffusion of one Sb adatom on Si(111), with one Cl on each top Si atom", "series": ["Adatoms on Si(111), with one Cl on each top Si atom, in which the adatom changes"], "substrate": "The cell has Cl₉H₉Si₅₄ and one adatom, in 11.53 × 11.53 Å at 120°, and is 26.1 Å high. The slab was cut from the bulk crystal, with 3 bilayers and an H-capped back. The lowest bilayer and its H are held. Its lattice constants are r²SCAN+rVV10's. The clean slab was relaxed in each semilocal method, also from one random shake, which found nothing lower by over 0.02 eV.", "method": {"r²SCAN+rVV10": "Plane-wave PAW in the DFT code, with a cutoff of 510 eV (the middle of a smooth one), 2 × 2 k-points centred on Γ, Gaussian smearing of 0.01 eV extrapolated to zero, and a dipole correction. Spin is collinear, with a free moment. Each site and saddle is converged to 0.03 eV/Å on DFT's own forces, and each saddle's DFT curvature along its path is negative or nearly zero, unless a doubt says otherwise. Forces had an SCF tolerance of 1e-6 eV an atom, which is looser than the default. Each energy had the default, and the program's search for lower electronic states.", "rev-vdW-DF2": "Converged in the same way in the same cell, with a cutoff of 510 eV. Its points began at r²SCAN+rVV10's, and it had no search of its own for other sites or paths.", "PBEsol": "Converged in the same way in the same cell, with a cutoff of 510 eV. Its points began at r²SCAN+rVV10's, and it had no search of its own for other sites or paths.", "HSE06+D3(BJ)": "Single points on r²SCAN+rVV10's structures, at 510 eV, with the search for lower electronic states. D3 has its published weights, under which its coefficients can jump along a path, so the barriers are HSE06's without it. Only each route's highest saddle was repeated.", "search": "The learned potential PET-MAD-S v1.6.0 and then PET-OMat-S v1.0.0, corrected to this case's 33 r²SCAN+rVV10 points, proposed the structures. From 8 unlike places it found 3 sites and traced 3 paths between sites. Exchange with the surface's atoms isn't covered. Every energy here is DFT's, but which sites a saddle joins, and the stability of each point in other directions, rest on that corrected potential. Two uncorrected potentials also relaxed starts on and between the surface's caps. DFT tried 4 proposals of theirs, which gave no site under the lowest until then. Routes that stop at a minimum beneath the surface weren't sought.", "left_out": "The energies have no zero-point or thermal part, and no spin–orbit coupling. The cell is neutral, and the surface has no defects but those named."}, "known_errors": ["Against 87 measured barriers on flat faces, mostly of metals, r²SCAN+rVV10's median error is 26% (0.08 eV), more often too high than too low, which misses our mark of 20%. Between cases that share an adatom or a substrate and differ by over 0.1 eV, it has the right order in 169 of 186 pairs, with a mean error of 47% of the mean difference. The measurements have errors too, and those of different laboratories sometimes differ severalfold. Only 9 of them aren't on metals (Ge(001), Si(001), TiO2(110), graphene), and there the median error is 31% (0.09 eV), or 26% in PBEsol.", "Against 26 measured adsorption energies of metal atoms, nearly all on metals, r²SCAN+rVV10's median error is 26% (0.53 eV; always guessing the measured median gives 15%), and it binds too strongly in 21. That misses our mark of 10%.", "A harder search from other starts, begun on another potential, was made for 19 random cases of this sort (4 slower ones, on the less symmetric faces above all, had not ended, and may do worse). It changed 1 of 18 barriers by over 0.03 eV (+0.12 eV), and 3 more had a value in only one of the searches. Rearranged structures are only met by chance, and it met one over 0.1 eV below the usual search's lowest in 4 of those cases. In one its lowest site was 0.1 eV (3%) lower.", "Thicker or wider slabs of this sort weren't tried with an adatom."], "meanings": "An adsorption energy is from the clean slab and the free atom, and is negative where the atom binds. A barrier for hopping is the highest saddle on the lowest route that was found from the adatom's lowest site to a copy of it, less that site's energy. A structure counts as rearranged, and not as a site, if an atom of the slab has left its place, or if the adatom lies over 2 Å below where it would touch the slab from above (by covalent radii). The capping Cl isn't counted in that height, so a site may lie between the caps or under them. At a site no such Cl has come off the slab.", "doubts": ["Some of these results are doubtful; see the notes after them."], "energies_eV": {"barrier for hopping, in the easiest direction": {"r²SCAN+rVV10": 0.007, "rev-vdW-DF2": 0.008, "PBEsol": 0.007, "HSE06": 0.004}, "adsorption energy": {"r²SCAN+rVV10": -0.141, "rev-vdW-DF2": -0.164, "PBEsol": -0.062, "HSE06+D3(BJ)": -0.214}, "adsorption energy in the rearranged structure": {"r²SCAN+rVV10": -1.236}}, "agreement_between_methods": ["The barrier for hopping spans 0.004 eV among these 4 methods.", "The adsorption energy spans 0.152 eV among these 4 methods, or 105% of their mean size.", "They agree on the sign of each energy that more than one of them gives."], "rates_per_second": {"about": "At 25, 100, 250 and 400 °C, for crossing one copy of that saddle from the site that its barrier counts from, by transition-state theory with no tunnelling or recrossing. The prefactors haven't been checked against measurements, and an error of 0.1 eV in a barrier changes a rate 49-fold at 25 °C and 5.6-fold at 400 °C.", "hopping, in the easiest direction": {"prefactor": "6.2e12, 7.8e12, 1.1e13, 1.4e13 (assumed to be kT/h, so these rates may be tenfold off or more)", "note": "The barrier is under 3 kT from 25 °C in r²SCAN+rVV10, rev-vdW-DF2, PBEsol and HSE06. The motion is then no longer by separate hops, and the rate is only a scale.", "r²SCAN+rVV10": "4.7e12, 6.3e12, 9.3e12, 1.2e13", "rev-vdW-DF2": "4.6e12, 6.1e12, 9.1e12, 1.2e13", "PBEsol": "4.7e12, 6.3e12, 9.3e12, 1.2e13", "HSE06": "5.3e12, 6.9e12, 1.0e13, 1.3e13", "fastest_over_slowest": "1.2, 1.1, 1.1, 1.1"}}, "routes_in_r²SCAN+rVV10": {"barrier for hopping, in the easiest direction": "Routes of this height span the whole plane. On the corrected potential one of them has 2 moves, of 2.2 and 2.2 Å, and advances by (-1.9, -3.3) Å."}, "sites_and_saddles_in_r²SCAN+rVV10": {"lowest site": {"nearest_neighbours_A": "1 Cl at 3.90, 1 Cl at 3.92, 1 Cl at 3.93", "height_over_the_clean_slab's_outermost_atom_A": 3.22, "most_displaced_atom_of_the_slab": "Cl, by 0.01 Å", "adatom's_Bader_charge_e": 0.04, "adatom's_Hirshfeld_moment_muB": 2.87, "cell's_moment_muB": 3.0, "highest_filled_and_lowest_empty_level_at_the_sampled_k_points_from_the_vacuum_eV": {"r²SCAN+rVV10": [-5.73, -4.75], "HSE06+D3(BJ)": [-6.02, -4.67]}, "atoms_around_the_adatom_A": "Sb 0.00 0.00 0.00; Cl 1.89 -1.11 -3.22; Cl -0.04 2.22 -3.22; Cl -1.96 -1.11 -3.22; Cl 3.80 2.22 -3.22; Cl -0.04 -4.43 -3.22; Cl -3.88 2.22 -3.22"}, "saddle of the hop": {"energy_over_the_lowest_site_eV": 0.007, "nearest_neighbours_A": "2 Cl at 3.79, 1 Cl at 4.52", "height_over_the_clean_slab's_outermost_atom_A": 3.26, "most_displaced_atom_of_the_slab": "Cl, by 0.01 Å", "adatom's_Bader_charge_e": 0.04, "adatom's_Hirshfeld_moment_muB": 2.88, "cell's_moment_muB": 3.0, "highest_filled_and_lowest_empty_level_at_the_sampled_k_points_from_the_vacuum_eV": {"r²SCAN+rVV10": [-5.72, -4.75], "HSE06+D3(BJ)": [-6.02, -4.67]}, "adatom's_rough_share_of_the_motion_along_the_path": 1.0, "atoms_around_the_adatom_A": "Sb 0.00 0.00 0.00; Cl 1.92 0.18 -3.26; Cl -1.93 0.18 -3.26; Cl 0.00 -3.14 -3.25; Cl 0.00 3.50 -3.25; Si 1.92 0.18 -5.32; Si -1.93 0.18 -5.32"}, "rearranged structure": {"energy_over_the_lowest_site_eV": -1.096, "nearest_neighbours_A": "1 Cl at 2.36, 1 Si at 2.64", "height_over_the_clean_slab's_outermost_atom_A": 0.68, "most_displaced_atom_of_the_slab": "Cl, by 2.34 Å, with its neighbours 1 Sb at 2.36 Å", "adatom's_Bader_charge_e": 0.71, "adatom's_Hirshfeld_moment_muB": 0.72, "cell's_moment_muB": 1.0, "highest_filled_and_lowest_empty_level_at_the_sampled_k_points_from_the_vacuum_eV": {"r²SCAN+rVV10": [-5.63, -4.73]}, "atoms_around_the_adatom_A": "Sb 0.00 0.00 0.00; Cl 0.03 2.03 1.19; Si 0.01 0.62 -2.57; Cl -1.94 -2.80 -0.70; Cl 1.96 -2.80 -0.70; Si 0.01 -1.57 -3.49; Cl -3.82 0.61 -0.67; Cl 3.83 0.61 -0.67"}}, "clean_surface": {"band_edges_on_a_Γ_centred_3x3_mesh_from_the_vacuum_eV": {"r²SCAN+rVV10": [-5.93, -4.74], "HSE06+D3(BJ)": [-6.26, -4.64]}, "the_same_at_the_k_points_of_the_adatom's_runs,_which_can_miss_the_edges": {"r²SCAN+rVV10": [-5.93, -4.74], "HSE06+D3(BJ)": [-6.26, -4.64]}}, "free_atom": {"moment_muB": {"r²SCAN+rVV10": 3.0, "rev-vdW-DF2": 3.0, "PBEsol": 3.0, "HSE06+D3(BJ)": 3.0}}, "notes_on_the_results": {"doubts": ["A barrier this small isn't resolved, and says only that the surface is flat to within about 0.01 eV.", "The search met a structure in which the atom has gone beneath the surface, or displaced or reacted with its atoms, and which is 1.10 eV lower in r²SCAN+rVV10. So any barriers are those of a metastable adatom, and the barrier to that structure, which wasn't calculated, may be lower."]}, "run_times": ["r²SCAN+rVV10 relaxation of a clean slab (72 atoms): 63 s on 16 vCPUs (AMD EPYC).", "search for sites and paths on the learned potential PET-MAD-S v1.6.0 (73 atoms): 76 s on 8 vCPUs (AMD EPYC).", "r²SCAN+rVV10 single points that steer the search in the DFT code, 16 runs (73 atoms): 11 to 28 s each on one H100.", "search for sites and paths on the learned potential PET-OMat-S v1.0.0, corrected to the DFT points so far, 4 runs (73 atoms): 171 to 337 s each on 8 vCPUs (AMD EPYC, Intel Xeon).", "r²SCAN+rVV10 points that settle a minimum, and its search for lower states, in the DFT code, 5 runs (73 atoms): 29 to 74 s each on one H100.", "r²SCAN+rVV10 points that settle a saddle, and its search for lower states, in the DFT code, 2 runs (73 atoms): 33 to 54 s each on one H100.", "search for sites between the caps, on the learned potential PET-MAD-S v1.6.0 (73 atoms): 44 s on 16 vCPUs (Intel Xeon).", "search for sites between the caps, on the learned potential PET-OMat-S v1.0.0 (73 atoms): 41 s on 16 vCPUs (AMD EPYC).", "r²SCAN+rVV10 single point of a clean slab, with the search for lower states, in the DFT code (72 atoms): 93 s on 16 vCPUs (AMD EPYC).", "r²SCAN+rVV10 states of a free atom in the DFT code (1 atoms): 122 s on 8 vCPUs (AMD EPYC).", "r²SCAN+rVV10 single point of a clean slab, for its band edges, in the DFT code (72 atoms): 9 s on one H200.", "r²SCAN+rVV10 single points for the adatom's vibrations in the DFT code, 2 runs (73 atoms): 23 to 26 s each on one H100.", "rev-vdW-DF2 relaxation of a clean slab, 2 runs (72 atoms): 29 to 135 s each on 16 vCPUs (AMD EPYC).", "rev-vdW-DF2 single point of a clean slab, with the search for lower states, in the DFT code (72 atoms): 70 s on 16 vCPUs (AMD EPYC).", "rev-vdW-DF2 states of a free atom in the DFT code (1 atoms): 109 s on 8 vCPUs (Intel Xeon).", "rev-vdW-DF2 points that settle a minimum, and its search for lower states, in the DFT code, 2 runs (73 atoms): 35 to 53 s each on one H100.", "rev-vdW-DF2 points that settle a saddle, and its search for lower states, in the DFT code (73 atoms): 28 s on one H100.", "PBEsol relaxation of a clean slab, 2 runs (72 atoms): 15 to 85 s each on 16 vCPUs (AMD EPYC).", "PBEsol single point of a clean slab, with the search for lower states, in the DFT code (72 atoms): 77 s on 16 vCPUs (AMD EPYC).", "PBEsol states of a free atom in the DFT code (1 atoms): 46 s on 8 vCPUs (Intel Xeon).", "PBEsol points that settle a minimum, and its search for lower states, in the DFT code, 2 runs (73 atoms): 33 to 34 s each on one H100.", "PBEsol points that settle a saddle, and its search for lower states, in the DFT code (73 atoms): 39 s on one H100.", "HSE06+D3(BJ) single point of a clean slab, with the search for lower states, in the DFT code (72 atoms): 25 s on one H200.", "HSE06+D3(BJ) states of a free atom in the DFT code (1 atoms): 38 s on 8 vCPUs (Intel Xeon).", "HSE06+D3(BJ) single point of a clean slab, for its band edges, in the DFT code (72 atoms): 11 s on one H200.", "HSE06+D3(BJ) single points, with the search for lower states, in the DFT code (73 atoms): 55 s on one H100."]}